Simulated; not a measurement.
{"kind": "the pinning of a ferroelectric domain wall by a point defect", "material": "Hf₀.₅Zr₀.₅O₂ (ordered, in planes that alternate along c)", "phase": "the polar orthorhombic phase (Pca2₁), with its long axis a, its polar and spacer layers of oxygen stacked along b, and its polar axis c. Its non-polar parent is taken as the cubic fluorite", "condition": "a bulk crystal strained across its polar axis, by +1% in both directions, with c relaxed, as in a film", "wall": "180° wall on (010), with the tetragonal pattern reversed and the polar layers in register, which is locally Pbca", "domains": "B is A under the operation (a,b,−c) about a cation's site of the cubic fluorite. The tetragonal pattern is the oxygen columns' alternating shift along a.", "route": "As the wall moves, the threefold oxygens pass through the cations' plane, into the next tetrahedron along c. A layer that is half switched shears towards the monoclinic phase, and isn't counted as a form of this wall.", "defect": "Y in place of Hf, with a charge of −1", "site": "at (0, 0, 0) of the non-polar parent's cell", "method": "Plane-wave PAW DFT at 0 K, with no applied field and no zero-point energy, in our DFT code, whose builds are named with the runs below. The main method is r²SCAN+rVV10, on whose forces the structures were relaxed. The periodic cell has 168 sites and two walls, and is 36 Å long. Its vectors are held at the clean cell's, midway through a step. The defect repeats every 7.3 Å along the wall, one to 53 Å², and every energy is for that area. A uniform background balances its charge, with no correction. Its images make a charged sheet, whose field can attract a wall that is more polarisable than a domain. One wall was put at 4 places, 5.1 Å apart. At each, the defect began on its own site, wherever the switching had carried that, and its diffusion wasn't searched. Deep in a domain the defect lies 11.4 Å or more from either wall. Each time DFT relaxed it, the learned potential PET-MAD then relaxed 11 shaken copies, and DFT tried the lowest other forms that it found, and those from the wall's other places, if any. PET-MAD also relaxed up to 10 starts each time with one nearby oxygen moved by about 1 Å. DFT tried up to three low forms from those, and any like forms from the other places, short of a hop, which lowered none of the structures. A wall's stated distance leaves out any slide or lean of under a fifth of a step. At its lowest place, the host's moves and any empty site count from a clean cell whose wall lies only about there, which can shift them by 0.1 Å or more. A climbing elastic band joins each place to the next. It began on the clean wall's path, and on another too where PET-MAD found a lower one from other orders of the moving rows. The values in r²SCAN, PBEsol, LDA and HSE06 are single points on the main method's structures, stretched to each one's own lattice, which tend to agree better than separate relaxations would. Our DFT code's energies are on a shifted 2×2×1 k-mesh, at a cutoff of 540 eV (510 in HSE06). Its search for lower electronic states was on for each of those points, which were closed shells, without spin.", "numerical_checks": "For 55 cases in AlN, GaN and ZnO, a cell of 1.5 or 2 times the area, with longer columns, changed 54 bindings by 0.012 eV on average (7% of their mean size, and 0.15 eV at most, though some under 0.04 eV rose by half or more), and one by 0.22 eV, or 46% (GaN's N vacancy with a charge of +3, which took another form in the wider cell). But the barrier through the defect, less the clean wall's, fell in 46 of the 47 that have one, on average by about 100% of its mean size, and in nine enough to change its sign. For three defects in PbTiO₃, at 2.25 times the area, those two changes were 27% and 87%. For six at HfO₂'s Pbca wall, at twice the area, they were 7% and 104%, and for a charged vacancy the second changed sign. At another of HfO₂'s (010) walls three bindings fell by 8 to 38%, most for a charged vacancy that had held the wall partway through a step. So barriers, and such bindings, hold only for the cell that is named. Other walls of fluorites, and the niobates, hadn't been compared so. In 16 cases VASP's bindings on the same structures differed by 4% on average. Three times as many shaken copies changed none of 15 defects in AlN, HfO₂ and PbTiO₃ by over 1 meV, but shakes can miss a lower form altogether. Only fluorites can have had such starts, and the method says if they did. ", "series": ["The 180° wall on (010), with the tetragonal pattern reversed and the polar layers in register, which is locally Pbca, moving so that the threefold oxygens pass through the cations' plane, into the next tetrahedron along c, in Hf₀.₅Zr₀.₅O₂ (ordered, in planes that alternate along c), a bulk crystal strained across its polar axis, by +1% in both directions, with c relaxed, as in a film, with a defect at (0, 0, 0) of the non-polar parent's cell, in a supercell of 168 sites, changing the defect", "The 180° wall on (010), with the tetragonal pattern reversed and the polar layers in register, which is locally Pbca, moving so that the threefold oxygens pass through the cations' plane, into the next tetrahedron along c, in Hf₀.₅Zr₀.₅O₂ (ordered, in planes that alternate along c), with Y in place of Hf, with a charge of −1, at (0, 0, 0) of the non-polar parent's cell, changing the biaxial strain"], "lab_check": "No measured wall energy, barrier or binding energy was found for HfO₂ or ZrO₂, so these values are unchecked. Of the first twelve 180° walls calculated in Hf₀.₅Zr₀.₅O₂, the main method's lowest is the one that is locally Pbca, which is the one that has been imaged (PMC8814215). That is a weak test, since earlier calculations agree. A preprint's line scans find more La at two of HfO₂'s walls than in the domains (arXiv:2603.15041), and our mark, set beforehand, was that La paired with a vacancy binds by over 0.05 eV at more than half of the walls. It does so at four of the six that were calculated, one of them by only 0.07 eV, and the other two give no binding, since the vacancy hops. That too is weak, as it tests only a sign, and our rule for telling a hop was settled after those runs.", "frame": "The wall lies in the xy plane, with the domain A above it and B below, and a step moves it upwards, so that B grows. From the non-polar parent, A's cations are shifted against its anions towards +x, and B's towards −x, and at a 90° wall both towards +z as well. A row is a line of atoms along x.", "meanings": "The binding energy is how far the lowest of the wall's places lies below the defect deep in the domain that it prefers. It's about zero or negative for a defect that repels the wall. The highest climb is the largest rise from any place to a later one as the wall passes, where steps beyond those calculated are taken to have the clean barrier.", "binding_energy_eV": {"r²SCAN+rVV10": 0.05, "r²SCAN": 0.054, "PBEsol": 0.046, "LDA": 0.041, "HSE06": 0.055}, "energy_deep_in_B_less_that_deep_in_A_eV": {"r²SCAN+rVV10": 0.0, "r²SCAN": 0.0, "PBEsol": 0.0, "LDA": 0.0, "HSE06": 0.001}, "clean_wall's_barrier_eV": {"r²SCAN+rVV10": 0.78, "r²SCAN": 0.82, "PBEsol": 0.762, "LDA": 0.783, "HSE06": 0.897}, "barrier_of_the_step_through_the_defect_upwards_and_downwards_eV": {"r²SCAN+rVV10": [0.886, 0.857], "r²SCAN": [0.937, 0.918], "PBEsol": [0.865, 0.838], "LDA": [0.87, 0.836], "HSE06": [1.016, 1.006]}, "highest_climb_to_pass_the_defect_upwards_and_downwards_eV": {"r²SCAN+rVV10": [0.886, 0.857], "r²SCAN": [0.937, 0.918], "PBEsol": [0.865, 0.838], "LDA": [0.876, 0.836], "HSE06": [1.016, 1.006]}, "agreement": "The methods agree on the sign of the defect's binding energy to the wall, and span 25% of the largest value. The methods agree on the sign of the barrier of the step through the defect, as the mean of its two directions, less the clean wall's, and span 39% of the largest value. The methods agree on the sign of the highest climb to pass the defect, in the harder direction, less the clean wall's barrier, and span 22% of the largest value.", "as_the_wall_passes": {"states": ["defect deep in A", "wall 8.9 Å below the defect", "top of band 1", "wall 3.8 Å below the defect", "top of band 2", "wall 1.3 Å above the defect", "top of band 3", "wall 6.3 Å above the defect", "defect deep in B"], "energies_eV": {"r²SCAN+rVV10": [0.0, -0.005, 0.731, -0.05, 0.836, -0.022, 0.819, -0.002, 0.0], "r²SCAN": [0.0, -0.005, 0.769, -0.054, 0.883, -0.035, 0.85, -0.003, 0.0], "PBEsol": [0.0, -0.004, 0.72, -0.046, 0.819, -0.02, 0.802, -0.001, 0.0], "LDA": [0.0, -0.004, 0.744, -0.041, 0.829, -0.006, 0.835, 0.0, 0.0], "HSE06": [0.0, -0.004, 0.849, -0.055, 0.962, -0.045, 0.922, -0.002, 0.001]}}, "in_r²SCAN+rVV10": {"clean_wall_energy_mJ_per_m2": -9, "single_domain": {"lattice_Å": {"a": 5.303, "b": 5.089, "c": 5.032}, "tensile_stress_GPa": {"a": 4.4, "b": 4.6, "c": 0.0}, "change_of_polarisation_as_the_wall_passes_by_Berry_phases_µC_per_cm2": 136.8}, "deep_in_A": {"Y in place of Hf": {"distances_to_the_nearest_counter_ions_Å": [2.17, 2.23, 2.27, 2.28, 2.3, 2.35, 2.35, 3.2], "Bader_charge": 2.25}, "furthest_move_of_a_host_atom": "O, by 0.18 Å"}, "deep_in_B": {"Y in place of Hf": {"distances_to_the_nearest_counter_ions_Å": [2.17, 2.23, 2.27, 2.28, 2.3, 2.35, 2.35, 3.2], "Bader_charge": 2.25}, "furthest_move_of_a_host_atom": "O, by 0.18 Å"}, "at_the_lowest_of_the_wall's_places": {"Y in place of Hf": {"distances_to_the_nearest_counter_ions_Å": [2.18, 2.24, 2.27, 2.29, 2.3, 2.35, 2.35, 3.25], "Bader_charge": 2.25}, "furthest_move_of_a_host_atom": "O, by 0.18 Å"}}, "from_the_last_filled_level_to_the_first_empty_one_on_the_k-mesh_deep_in_A_deep_in_B_and_at_the_lowest_place_eV": {"about": "The charged sheet bends the bands across this cell, which can narrow these by 1 eV or more, and in a squat cell its images can widen them. So they're neither the crystal's gap nor a lone defect's level.", "r²SCAN+rVV10": [4.19, 4.19, 4.24], "HSE06": [5.24, 5.25, 5.3], "with_the_walls_and_no_defect": {"r²SCAN+rVV10": 4.58, "HSE06": 5.7}}, "structure_in_r²SCAN+rVV10": {"about": "The atoms within 3.9 Å of the defect at the lowest of the wall's places, in Å from it.", "atoms": ["Y 0.000 0.000 0.000", "O 0.718 -0.851 -1.876", "O -1.299 -1.452 1.096", "O 0.720 1.901 -1.008", "O -2.003 0.561 -0.962", "O 1.294 1.177 1.499", "O 1.287 -1.618 1.107", "O -1.297 1.310 1.460", "O -1.808 -2.086 -1.719", "O 3.161 0.522 -0.940", "Zr -2.527 2.337 0.033", "Zr 2.522 2.343 0.039", "Zr 2.513 -0.308 2.395", "Zr -2.521 -0.309 2.392", "Hf -0.012 -2.642 2.400", "Hf 0.005 2.680 2.379", "O 0.677 -0.864 3.436", "O 0.594 -3.441 -0.942", "Zr -2.505 -0.314 -2.693", "Zr 2.554 -0.333 -2.699", "Hf 0.029 -2.597 -2.717", "Hf 0.029 2.698 -2.699", "Zr -2.510 -2.960 0.039", "Zr 2.505 -2.966 0.033"]}, "run_times": ["r²SCAN+rVV10 relaxation of the unit cell in our DFT code, with starts or steps proposed by the learned potential PET-MAD, and its Berry phases, 2 runs (12 atoms): 55 to 118 s each on 8 vCPUs (AMD EPYC).", "r²SCAN+rVV10 relaxations and elastic bands of a clean wall in our DFT code, with starts or steps proposed by the learned potential PET-MAD and a rough term for long-range fields (84 atoms): 1,960 s on 16 vCPUs (AMD EPYC).", "r²SCAN+rVV10 single points in our DFT code, with a search for lower electronic states, 3 runs (84 to 168 atoms): 310 to 1,892 s each on 16 vCPUs (AMD EPYC, Intel Xeon).", "r²SCAN+rVV10 relaxations and elastic bands of the clean wall in the defect's cell, in our DFT code, with starts or steps proposed by the learned potential PET-MAD (168 atoms): 2,421 s on 16 vCPUs (AMD EPYC).", "r²SCAN+rVV10 relaxations of the defect with the wall at one place, in our DFT code, with starts or steps proposed by the learned potential PET-MAD, 6 runs (168 atoms): 145 to 301 s each on 16 vCPUs (AMD EPYC, Intel Xeon).", "r²SCAN+rVV10 relaxations in our DFT code, where the defect's forms at the wall's places differed, from each other's: 11 s on 16 vCPUs (Intel Xeon).", "a search by the learned potential PET-MAD for forms of the defect with one anion moved far, and r²SCAN+rVV10 relaxations in our DFT code of any low ones, 6 runs: 82 to 178 s each on 16 vCPUs (AMD EPYC, Intel Xeon).", "r²SCAN+rVV10 elastic bands of one step of the wall, in our DFT code, with starts or steps proposed by the learned potential PET-MAD, 3 runs (168 atoms): 1,073 to 1,515 s each on 16 vCPUs (Intel Xeon).", "r²SCAN relaxation of the unit cell in our DFT code, with starts or steps proposed by the learned potential PET-MAD, and its Berry phases, 2 runs (12 atoms): 61 to 97 s each on 8 vCPUs (AMD EPYC).", "r²SCAN single points in our DFT code, with a search for lower electronic states, 2 runs (168 atoms): 679 to 2,203 s each on 16 vCPUs (Intel Xeon).", "PBEsol relaxation of the unit cell in our DFT code, with starts or steps proposed by the learned potential PET-MAD, and its Berry phases, 2 runs (12 atoms): 62 to 91 s each on 8 vCPUs (AMD EPYC).", "PBEsol single points in our DFT code, with a search for lower electronic states, 2 runs (168 atoms): 178 to 546 s each on 16 vCPUs (AMD EPYC, Intel Xeon).", "LDA relaxation of the unit cell in our DFT code, with starts or steps proposed by the learned potential PET-MAD, and its Berry phases, 2 runs (12 atoms): 55 to 94 s each on 8 vCPUs (AMD EPYC).", "LDA single points in our DFT code, with a search for lower electronic states, 2 runs (168 atoms): 146 to 432 s each on 16 vCPUs (AMD EPYC, Intel Xeon).", "HSE06 relaxation of the unit cell in our DFT code, with starts or steps proposed by the learned potential PET-MAD, 2 runs (12 atoms): 60 to 105 s each on 8 vCPUs (AMD EPYC).", "HSE06 single points in our DFT code, with a search for lower electronic states (168 atoms): 97 s on one H100.", "HSE06 single points in our DFT code, with a search for lower electronic states (168 atoms): 13,302 s on 16 vCPUs (Intel Xeon)."]}